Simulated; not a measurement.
{"formula": "CoCrV4O12", "space_group": "P1", "property": "electric field gradients and quadrupole couplings", "method": {"name": "r²SCAN+U (U = 2.3 eV on Co, 1 eV on Cr and 1 eV on V)", "program": "dft", "known_error": "In our tests on 74 crystals, none a known magnet or with a U, 83 quadrupole couplings lay typically 10% from the measured ones, but small ones can be far off, and in four salts with nearly degenerate d orbitals Fe's Mössbauer splittings were mostly 1.6 to 3 times too large."}, "notes": ["The gradients are for atoms at rest. Vzz is the tensor's principal value of largest size. A coupling is the size of eQVzz/h, for the isotope's tabulated quadrupole moment Q (Stone, IAEA, INDC(NDS)-0833, 2021). A site's number counts its element's sites in the structure's order.", "The gradients are those of the magnetic state, whose order, uneven filling of the orbitals or slight distortion can give a site a gradient or an asymmetry that the structure's symmetry forbids. Where it makes a site's atoms differ, the largest is given. An NQR line leaves out the hyperfine field of that order, which would split it.", "The remaining notes are on the crystal's structure and ground state.", "In our tests on oxides, the gap in r²SCAN with a U missed measured ones by 0.5 eV on average, and was about as often too wide as too narrow.", "r²SCAN+U can choose the wrong magnetic order, or give one to a crystal that really has none.", "With a U, an order of the d orbitals can distort a crystal far more than it really does."], "caution": "Some of these results are doubtful; see the notes after them.", "structure": {"cell": {"a": 5.704, "b": 6.631, "c": 6.71, "alpha": 83.75, "beta": 75.36, "gamma": 74.58}, "sites": [["Co", "1a", 0, 0, 0], ["Cr", "1a", 0.5114, 0.166, 0.8267], ["V", "1a", 0.0195, 0.8805, 0.5238], ["V", "1a", 0.0247, 0.4751, 0.1045], ["V", "1a", 0.5216, 0.2855, 0.3037], ["V", "1a", 0.5296, 0.6941, 0.7028], ["O", "1a", 0.0081, 0.704, 0.9697], ["O", "1a", 0.0202, 0.9998, 0.2969], ["O", "1a", 0.1473, 0.2652, 0.9423], ["O", "1a", 0.2201, 0.4527, 0.2677], ["O", "1a", 0.3281, 0.7467, 0.5339], ["O", "1a", 0.4297, 0.8833, 0.8766], ["O", "1a", 0.4688, 0.171, 0.544], ["O", "1a", 0.542, 0.4554, 0.81], ["O", "1a", 0.6198, 0.1245, 0.0882], ["O", "1a", 0.7311, 0.4597, 0.2471], ["O", "1a", 0.8293, 0.7022, 0.5592], ["O", "1a", 0.8856, 0.0549, 0.7122]], "relaxed_in": "r²SCAN+U (U = 2.3 eV on Co, 1 eV on Cr and 1 eV on V)", "starting_structure": "a calculated one from the Alexandria database"}, "values": {"sites": {"Co": {"Vzz_1e21_V_per_m2": -8.49, "asymmetry": 0.79, "isotope": "59Co", "quadrupole_coupling_size_MHz": 86.2, "highest_NQR_line_MHz": 17.2}, "Cr": {"Vzz_1e21_V_per_m2": -3.82, "asymmetry": 0.13, "isotope": "53Cr", "quadrupole_coupling_size_MHz": 13.8, "highest_NQR_line_MHz": 6.94}, "V1": {"Vzz_1e21_V_per_m2": -3.24, "asymmetry": 0.94, "Vzz_axis": "at 21° to its shortest bond (to O)", "isotope": "51V", "quadrupole_coupling_size_MHz": 4.08, "highest_NQR_line_MHz": 0.79}, "V2": {"Vzz_1e21_V_per_m2": -3.95, "asymmetry": 0.55, "Vzz_axis": "at 12° to its shortest bond (to O)", "isotope": "51V", "quadrupole_coupling_size_MHz": 4.97, "highest_NQR_line_MHz": 1.03}, "V3": {"Vzz_1e21_V_per_m2": 5.01, "asymmetry": 0.73, "Vzz_axis": "at 66° to its shortest bond (to O)", "isotope": "51V", "quadrupole_coupling_size_MHz": 6.3, "highest_NQR_line_MHz": 1.28}, "V4": {"Vzz_1e21_V_per_m2": -4.08, "asymmetry": 0.17, "Vzz_axis": "at 26° to its shortest bond (to O)", "isotope": "51V", "quadrupole_coupling_size_MHz": 5.13, "highest_NQR_line_MHz": 1.1}, "O1": {"Vzz_1e21_V_per_m2": 3.32, "asymmetry": 0.51, "isotope": "17O", "quadrupole_coupling_size_MHz": 2.05, "highest_NQR_line_MHz": 0.589}, "O2": {"Vzz_1e21_V_per_m2": 2.66, "asymmetry": 0.93, "isotope": "17O", "quadrupole_coupling_size_MHz": 1.65, "highest_NQR_line_MHz": 0.44}, "O3": {"Vzz_1e21_V_per_m2": -4.93, "asymmetry": 0.32, "isotope": "17O", "quadrupole_coupling_size_MHz": 3.05, "highest_NQR_line_MHz": 0.899}, "O4": {"Vzz_1e21_V_per_m2": 3.94, "asymmetry": 0.32, "isotope": "17O", "quadrupole_coupling_size_MHz": 2.44, "highest_NQR_line_MHz": 0.718}, "O5": {"Vzz_1e21_V_per_m2": 3.99, "asymmetry": 0.16, "isotope": "17O", "quadrupole_coupling_size_MHz": 2.47, "highest_NQR_line_MHz": 0.738}, "O6": {"Vzz_1e21_V_per_m2": -3.84, "asymmetry": 0.47, "isotope": "17O", "quadrupole_coupling_size_MHz": 2.38, "highest_NQR_line_MHz": 0.685}, "O7": {"Vzz_1e21_V_per_m2": 3.44, "asymmetry": 0.75, "isotope": "17O", "quadrupole_coupling_size_MHz": 2.13, "highest_NQR_line_MHz": 0.587}, "O8": {"Vzz_1e21_V_per_m2": 3.78, "asymmetry": 0.62, "isotope": "17O", "quadrupole_coupling_size_MHz": 2.34, "highest_NQR_line_MHz": 0.659}, "O9": {"Vzz_1e21_V_per_m2": -4.18, "asymmetry": 0.36, "isotope": "17O", "quadrupole_coupling_size_MHz": 2.58, "highest_NQR_line_MHz": 0.757}, "O10": {"Vzz_1e21_V_per_m2": 3.7, "asymmetry": 0.62, "isotope": "17O", "quadrupole_coupling_size_MHz": 2.29, "highest_NQR_line_MHz": 0.645}, "O11": {"Vzz_1e21_V_per_m2": 3.89, "asymmetry": 0.2, "isotope": "17O", "quadrupole_coupling_size_MHz": 2.41, "highest_NQR_line_MHz": 0.717}, "O12": {"Vzz_1e21_V_per_m2": -4.44, "asymmetry": 0.34, "isotope": "17O", "quadrupole_coupling_size_MHz": 2.75, "highest_NQR_line_MHz": 0.806}}}, "ground_state": {"method": "r²SCAN+U", "program": "dft", "energy_above_hull_meV_per_atom": 49, "magnetic_order": "ferrimagnetic", "kind_of_order_is_decided_in_this_method": false}, "notes_on_the_results": {"notes": ["By Löwdin's projections, V2's d orbitals hold 3.22 electrons, and dxy + dx²−y² − (dxz + dyz)/2 − dz² is −0.19, with z along the axis of Vzz; V3's d orbitals hold 3.22 electrons, and dxy + dx²−y² − (dxz + dyz)/2 − dz² is +0.27, with z along the axis of Vzz; V4's d orbitals hold 3.20 electrons, and dxy + dx²−y² − (dxz + dyz)/2 − dz² is −0.17, with z along the axis of Vzz. These counts move charge from anions to cations, so they compare only between sites with like neighbours, and to about 0.03 electron. A positive imbalance makes Vzz more positive, but uneven p orbitals, which aren't counted, often outweigh it.", "Where the asymmetry is near 1, Vzz's sign and axis say little.", "The remaining notes are on the crystal's structure and ground state.", "The crystal's relaxation began in space group C2 with 18 atoms in the primitive cell, and didn't keep that symmetry.", "The magnetic order is undecided, since the lowest states are too close to rank with confidence.", "The electrons with a U may settle in several states, and this is the lowest that a search found in this cell."]}, "run_times": {"this_property": ["r²SCAN+U single point with electric field gradients (18 atoms, 210 k-points, spin-polarised): 1.8 min on 16 vCPUs (AMD EPYC).", "r²SCAN+U single point (18 atoms, 210 k-points, spin-polarised): 2.0 min on 16 vCPUs (AMD EPYC).", "Together these used 62 vCPU-minutes."]}}